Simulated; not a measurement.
{"formula": "Ba4RhO6", "space_group": "R-3c", "property": "effective masses", "method": {"name": "r²SCAN without spin–orbit coupling or phonons, as the bare bands' conductivity masses, averaged over each edge's carriers at 300 K", "program": "The DFT code and BoltzTraP2 26.3.1", "known_error": "We have no test on magnets or on bands as narrow as its electrons', whose masses depend strongly on the functional, and whose real carriers often hop as small polarons."}, "notes": ["A carrier's mass is the harmonic mean over directions.", "The distance to the next band is the least at one k-point, among the states within 0.1 eV of the edge.", "The masses are averaged over magnetic domains.", "The moments are held in their order, which a real crystal may have lost at 300 K. Another order, even of nearly the same energy, can halve or double a heavy mass.", "Values are capped at 50 mₑ. A heavier mass is only rough, and the interpolation's noise can make it far too light.", "The remaining notes are on the crystal's structure and ground state.", "r²SCAN can choose the wrong magnetic order, or give one to a crystal that really has none."], "caution": "Some of these results are doubtful; see the notes after them.", "values": {"electron_mass_mₑ": 32, "electron_masses_by_direction_mₑ": {"in the ab plane": 25, "along c": "over 50"}, "electron_density_of_states_mass_mₑ": 12, "effective_density_of_conduction_states_at_300_K_per_cm3": 1e+21, "distance_to_the_next_conduction_band_of_its_spin_eV": 0.0, "hole_mass_mₑ": 2.8, "hole_masses_by_direction_mₑ": {"in the ab plane": 3.3, "along c": 2.2}, "hole_density_of_states_mass_mₑ": 2.9, "effective_density_of_valence_states_at_300_K_per_cm3": 1.2e+20, "distance_to_the_next_valence_band_of_its_spin_eV": 0.01}, "structure": {"cell": {"a": 10.223, "c": 12.652}, "sites": [["Ba", "6a", 0, 0, 0.25], ["Ba", "18e", 0.3691, 0, 0.25], ["Rh", "6b", 0, 0, 0], ["O", "36f", 0.0219, 0.176, 0.4064]], "relaxed_in": "r²SCAN", "starting_structure": "a calculated one from the Alexandria database"}, "ground_state": {"method": "r²SCAN", "program": "dft", "energy_above_hull_meV_per_atom": 0, "magnetic_order": "antiferromagnetic"}, "notes_on_the_results": {"notes": ["Electrons: 25.1 mₑ in the ab plane and 78 along c, with a harmonic mean of 32.4. Their density-of-states mass, with all bands and valleys, is 12.0 mₑ. At the edge's own wavevector, the next band of its spin lies 0.07 eV higher. Among the states within 0.1 eV of the edge, that vertical distance falls to zero.", "The gap of these bands, 0.22 eV, is well under HSE06's, 1.51, but HSE06 can overstate the gaps of such compounds, so either may be the nearer.", "The real crystal may be a metal, without these band edges.", "The magnetic cell is twice as large as the crystal's primitive cell. That folds the bands, so the next band can be the same one, brought from another wavevector.", "The remaining notes are on the crystal's structure and ground state.", "A distortion to a lower symmetry strains the crystal by up to 0.5% and shifts atoms by up to 0.05 Å, which is averaged out in the structure that is given.", "Without a U, the gap in r²SCAN of a compound with moments on an open d shell can be several times too narrow.", "The ground state leaves out spin–orbit coupling, which is strong on Rh, and can change or remove the moments, and with them the order and any gap."]}, "run_times": {"this_property": ["r²SCAN single point with band energies, 8 runs (44 atoms, 54 k-points, spin-polarised): from 39 s (bands at 5 k-points) to 4.0 min (bands at 160 k-points) on 16 vCPUs (AMD EPYC), summing to 22 min.", "BoltzTraP2, band interpolation and Boltzmann transport (44 atoms, 20 bands, 383 irreducible k-points): 11 s on 4 vCPUs (Intel Xeon).", "Together these used 6.0 vCPU-hours."]}}